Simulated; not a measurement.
{"formula": "AgTaO3", "space_group": "R3c", "property": "relaxed structure and ground state", "method": {"name": "PBE", "program": "VASP 6.6.1", "in_general": "The crystal is relaxed with density functional theory in VASP, a plane-wave PAW code, using PBE, a GGA functional, with spin. DFT starts from a learned potential's guess (PET-MAD or PET-OMat) where that lies near the starting structure, and from the starting structure too where the guess goes far. A few collinear magnetic orders are tried wherever a moment survives, and the relaxation keeps the starting symmetry unless such an order lowers it. All this is at 0 K, for perfectly ordered crystals, without zero-point energy, spin–orbit coupling, a Hubbard U or long-range dispersion forces. VASP gives the energies, forces and stresses, and our own optimiser moves the atoms and the cell, with the stress corrected for the finite cutoff."}, "structure": {"cell": {"a": 5.568, "c": 13.93}, "sites": [["Ag", "6a", 0, 0, 0], ["Ta", "6a", 0, 0, 0.2521], ["O", "18b", -0.0007, 0.442, 0.4971]], "relaxed_in": "PBE", "starting_structure": "a measured one from the Crystallography Open Database", "before_relaxation": {"space_group": "R3c", "cell": {"a": 5.528, "c": 13.716}, "sites": [["Ag", "6a", 0, 0, 0], ["Ta", "6a", 0, 0, 0.2492], ["O", "18b", 0.0097, 0.4499, 0.4982]]}}, "values": {"volume_Å3_per_atom": 12.47, "density_g_per_cm3": 8.97, "formation_energy_eV_per_atom": -1.977, "band_gap_eV": 2.03, "least_direct_gap_eV": 2.12, "magnetic_order": "none"}, "measured": ["Measured at an unlisted temperature: a = 5.528 Å and c = 13.716 Å (Zeitschrift für Kristallographie 177, 53, 1986; COD 8103400). The relaxed volume is 3.0% larger. In the measured cell, the relaxed fractional coordinates put every atom within 0.06 Å of its measured place."], "notes_on_the_results": {"notes": ["Relaxed AgTaO₃: space group R3c, which is within 0.1 Å of space group R-3c, 10 atoms in the primitive cell, 12.47 Å³ per atom, 8.97 g/cm³", "Neighbours: Ag has 9 O (3 at 2.46, 3 at 2.81 and 3 at 2.88 Å) [3 more O at 3.11 Å]. Ta has 6 O (3 at 1.97 and 3 at 2.05 Å) [TaO₆ octahedron]. O has 2 Ta at 1.97 and 2.05 Å (161° apart) and 3 Ag (1 at 2.46, 1 at 2.81 and 1 at 2.88 Å). The shortest Ag–Ta distance is 3.41 Å, Ag–Ag 3.97 Å and Ta–Ta 3.97 Å.", "Formation energy: −1.977 eV per atom, from fcc Ag (space group Fm-3m), bcc Ta (space group Im-3m) and O₂ molecules.", "Magnetism: no moments survive from a start with parallel spins.", "Band gap (PBE): 2.03 eV, indirect, from a point near k = (0.53, 0, 0.11) to the zone-boundary point k = (0, 0.5, 1). The least direct gap is 2.12 eV, at the zone-boundary point k = (0, 0.5, 1). Here k is in the reciprocal axes of the conventional cell."]}, "run_times": {"this_calculation": ["VASP, PBE single point (10 atoms, 50 k-points, spin-polarised, light settings): 40 s on 16 vCPUs (AMD EPYC).", "The learned potential PET-OMat, finite-difference Hessian to precondition DFT's relaxation, 2 runs (10 atoms): 10 to 11 s each on 4 vCPUs (AMD EPYC).", "VASP, PBE relaxation, 2 runs (10 atoms): 69 s (196 k-points, 1 step) and 76 s (50 k-points, 5 steps) on 16 vCPUs (Intel Xeon).", "VASP, PBE single point with band energies (10 atoms, 4×4×4 k-mesh, bands at 80 k-points): 87 s on 16 vCPUs (Intel Xeon).", "Together these used 74 vCPU-minutes."]}}